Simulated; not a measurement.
{"formula": "Fe3O4", "space_group": "Fd-3m", "property": "the elastic constants, and the bulk, shear and Young's moduli", "method": {"name": "small strains, starting from the crystal as relaxed in vdW-DF-cx", "program": "VASP 6.6.1", "run_in": "vdW-DF-cx", "as_run": ["VASP strained the relaxed crystal, in vdW-DF-cx."], "in_general": "The cell is strained slightly along each independent direction, its atoms are relaxed, and the elastic constants are read from the stresses, in the ground state's own method and magnetic order. The moduli are Hill's means for a dense polycrystal at 0 K. They say how a perfect crystal gives at first, and nothing of when it yields or breaks. Our DFT code, VASP or ABINIT gives the forces and stresses, and our own scripts fit the constants to them. Outside our DFT code they also relax the atoms, and they correct VASP's stress for its cutoff.", "caveats": ["The ground state's runs didn't search the filling of the open d or f shell, so a state of lower energy, perhaps with a gap, may have been missed."]}, "notes": ["VASP strained the relaxed crystal, in vdW-DF-cx."], "caution": "Some of these results are doubtful; see the notes after them.", "values": {"bulk_modulus_in_GPa": null, "shear_modulus_in_GPa": null, "Young's_modulus_in_GPa": null}, "structure": {"origin_choice": 2, "cell": {"a": 8.294}, "sites": [["Fe", "8a", 0.125, 0.125, 0.125], ["Fe", "16d", 0.5, 0.5, 0.5], ["O", "32e", 0.2545, 0.2545, 0.2545]], "relaxed_in": "vdW-DF-cx", "starting_structure": "a measured one from the Crystallography Open Database"}, "notes_on_the_results": {"notes": ["Stiffness: no reliable result. The energy jumps in a strained cell, as it does where the electrons end in another state, so the stresses give no reliable elastic constants.", "A linear fit to the stresses all the same gives, in GPa, C₁₁ = 10.8, C₁₂ = −63.2, C₄₄ = 35.3 (atoms relaxed under strains of about 2%). By those the crystal would be mechanically unstable. These numbers may be far off, and don't count as results."]}, "run_times": {"this_calculation": ["The learned potential PET-OMat, finite-difference Hessian to precondition DFT's relaxation, 3 runs (14 atoms): 8 s each on 4 vCPUs (Intel Xeon), summing to 24 s.", "VASP, vdW-DF-cx relaxation in a fixed cell for the elastic constants, 3 runs (14 atoms, 10×10×10 k-mesh, spin-polarised): from 9.5 min (3 steps) to 1.9 h (8 steps) on 16 vCPUs (AMD EPYC), summing to 3.6 h.", "VASP, vdW-DF-cx single point for the elastic constants (14 atoms, 10×10×10 k-mesh, spin-polarised): 4.6 min on 16 vCPUs (AMD EPYC).", "Together these used 58 vCPU-hours."]}}